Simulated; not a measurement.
{"material": "amorphous SiO₂/largely crystalline HfO₂ with an oxide layer of 75% Lu and 25% Zr", "family": "dipole layers between amorphous silica and largely crystalline hafnia", "design": {"dopant": "Lu", "codopant": "Zr", "share": 25}, "added_cations_1e14_per_cm2": {"Lu": 5.44, "Zr": 1.81}, "method": "Learned potentials made this structure. NEP89 quenched the two films, and PET-MAD relaxed them, and then, with every mass set to 25 u, melted the middle of the stack at 5000 K, held it at 3200 K for 4.5 ps, cooled it to 1400 K in 9 ps and then to 100 K, and relaxed it. r²SCAN at 500 eV (PAW, Γ point, dipole correction) then relaxed it for up to 12 steps, towards 0.12 eV/Å. Atoms tagged 0 stayed where the potentials put them, and those tagged 2 moved as one body. The undoped stacks' and crystalline oxides' values were calculated beforehand in the DFT code, with the same PAW files. A threshold shift is the vacuum step of a blank, which is the same stack with a layer of HfO₂, less this stack's.", "check_against_measurements": "This method missed its check: for six elements, differences between mean shifts were 0.32 V off, where 0.25 was allowed and predicting no change gives 0.44. That supports a large change's direction, and not its size. The other quantities are unchecked. No measured shift was compared for Lu. No measured shift was compared for Zr.", "limits": "There is no silicon channel, gate metal or fixed charge, and the layer was put at the interface by hand. The potentials have no explicit long-range electrostatics. PET-MAD's energies favour large dipoles more than r²SCAN's do, so it probably exaggerates differences between layers. The slab's free faces can set its gap. The melt's height is fixed by an assumed volume for each oxide, which the added thickness mostly repeats.", "note": "This is one small glass. Its step scatters from glass to glass by 0.6 to 1.2 V, depending on the layer, so only the mean of many is a prediction. A state's shares are as the DFT code divides it among the atoms, and another division would give other shares.", "zero_of_the_shifts": "The blank only adds HfO₂ to HfO₂, which should shift nothing, yet its vacuum step lies 0.26 ± 0.05 V from that of the stack with no layer, for an unknown cause. So the zero of these shifts is unsure by about that much, and those from the blank were mostly more negative than the measured ones. This layer's mean shift is negative from the blank and positive from the stack with no layer, so the calculation doesn't show which way it moves a threshold.", "threshold_shift_of_all_cells_V": {"mean": -0.255, "standard_error": 0.071, "cells": 127, "mean_from_the_stack_with_no_layer": 0.009}, "r2SCAN": {"vacuum_step_hafnia_less_silica_eV": 0.334, "slab_gap_eV": 3.555, "highest_filled_state_shares": {"O": 0.95, "Si": 0.0, "Hf": 0.05, "Zr": 0.0, "Lu": 0.0}, "lowest_empty_state_shares": {"O": 0.61, "Si": 0.38, "Hf": 0.0, "Zr": 0.0, "Lu": 0.01}, "threshold_shift_V": -1.3, "largest_force_left_eV_per_angstrom": 0.075, "dopants": {"Lu": {"effective_coordination_number": 5.02, "oxygen_bond_angstrom": 2.202, "share_of_its_oxygens_on_Si": 0.44, "share_of_its_oxygens_on_Hf": 0.6}, "Zr": {"effective_coordination_number": 5.36, "oxygen_bond_angstrom": 2.104, "share_of_its_oxygens_on_Si": 0.09, "share_of_its_oxygens_on_Hf": 0.82}}, "Si_O_Si_bridges": 42, "oxygens_on_one_Si": 12, "O_O_bonds": 0}, "HSE06_on_that_structure": {"vacuum_step_hafnia_less_silica_eV": 0.335, "slab_gap_eV": 4.417}, "structure_from_the_learned_potentials": {"cell_angstrom": [10.5, 10.5, 29.0], "elements": "O Si Si Si O O O Si O O O O O O O Si O O Si Si O O Si O O Si O O Si O Si O Si O Si O O O Si O O O O O Si Si O O O Si O O O O Si O O Si O O O O O Si O Si O Si Si Si O O O O Hf O O O Hf Hf O Hf O Hf Hf O O Hf O O O O Hf O O O O Hf Hf O O O Hf O O Hf O O O O Hf O Hf Hf O O Hf Hf Hf O O O O O O O O O Hf O O Hf Hf Hf Hf O O O O Hf O O O O Zr Lu O O O O O O O Lu O Lu O O Lu O Lu O Lu O Zr", "tags": "000101011001010100111011011100010111100000010000100101010111101011000101121212111112222212121112122222221121222112121211212212111121221211222111111111111111111111111", "positions_angstrom": [[7.743, 0.365, 5.651], [9.655, 6.299, 8.27], [7.18, 1.645, 6.526], [8.797, 6.975, 11.339], [1.966, 5.513, 5.853], [9.086, 8.485, 11.843], [10.245, 7.582, 7.485], [2.1, 9.74, 10.414], [2.581, 0.852, 10.634], [6.762, 8.245, 5.457], [7.498, 1.3, 8.104], [0.329, 2.422, 10.88], [8.402, 5.485, 7.619], [5.365, 0.811, 11.821], [0.429, 5.288, 8.191], [9.238, 1.568, 13.943], [3.124, 0.401, 6.877], [3.268, 7.054, 7.615], [10.13, 9.588, 12.384], [0.743, 5.805, 13.048], [7.154, 6.702, 11.317], [9.973, 4.476, 5.9], [5.583, 7.15, 11.06], [4.572, 7.005, 12.407], [5.882, 6.712, 7.444], [7.845, 6.399, 15.285], [5.514, 8.716, 10.691], [7.318, 10.333, 10.217], [1.796, 0.036, 7.747], [5.55, 1.588, 6.327], [4.544, 6.226, 8.202], [0.62, 9.767, 11.074], [3.195, 3.532, 8.294], [9.295, 6.7, 9.803], [0.63, 3.008, 12.371], [6.791, 9.506, 12.849], [7.736, 1.729, 14.408], [1.057, 1.199, 8.642], [6.973, 10.341, 8.653], [4.412, 6.795, 5.317], [4.245, 4.676, 7.82], [9.366, 8.758, 5.465], [4.045, 2.17, 8.403], [4.569, 4.112, 12.859], [7.913, 9.271, 6.046], [8.308, 4.665, 6.222], [7.144, 5.593, 5.418], [2.264, 9.379, 8.793], [2.494, 3.362, 9.798], [2.872, 6.86, 6.038], [5.365, 10.351, 8.295], [4.858, 6.36, 9.806], [7.734, 9.245, 7.694], [2.966, 8.743, 11.303], [6.051, 6.814, 5.832], [1.244, 4.486, 12.23], [7.751, 3.126, 6.196], [6.258, 9.979, 11.421], [9.43, 0.534, 12.707], [0.438, 9.342, 13.782], [0.777, 5.33, 14.629], [1.903, 3.441, 7.282], [3.905, 6.479, 15.342], [0.908, 4.65, 6.759], [1.897, 6.94, 12.868], [3.19, 7.919, 12.694], [0.64, 10.018, 6.776], [0.274, 8.526, 6.285], [4.538, 0.976, 7.445], [1.563, 1.994, 9.945], [1.712, 7.989, 5.647], [3.418, 9.024, 18.195], [5.869, 2.204, 17.743], [2.084, 5.64, 21.862], [9.796, 0.953, 17.318], [10.057, 2.145, 21.655], [8.753, 10.037, 16.201], [2.084, 9.141, 21.864], [4.768, 2.106, 19.617], [7.238, 7.093, 18.459], [5.956, 3.849, 19.942], [10.021, 5.865, 19.457], [0.741, 7.411, 19.966], [3.55, 9.14, 23.262], [6.214, 0.397, 22.16], [7.33, 2.148, 21.863], [4.802, 5.646, 21.678], [6.214, 7.394, 22.16], [6.242, 8.901, 18.213], [4.845, 0.394, 23.635], [3.005, 5.618, 18.155], [7.66, 3.897, 23.679], [9.978, 9.04, 19.515], [0.897, 2.002, 17.891], [9.802, 3.04, 13.335], [7.327, 9.146, 21.865], [5.44, 10.433, 15.985], [3.55, 2.139, 23.262], [8.807, 2.145, 23.243], [10.099, 7.395, 23.609], [7.659, 0.398, 23.678], [10.055, 5.644, 21.655], [3.549, 5.64, 23.26], [4.802, 9.145, 21.679], [8.611, 2.612, 17.178], [2.192, 0.252, 18.429], [2.402, 7.389, 23.678], [9.528, 7.571, 17.818], [2.402, 3.89, 23.678], [4.845, 7.391, 23.635], [0.97, 0.39, 22.143], [0.542, 4.974, 17.381], [2.19, 5.881, 16.265], [0.97, 3.89, 22.14], [0.888, 0.028, 19.981], [2.402, 0.389, 23.683], [7.043, 3.957, 17.455], [8.807, 5.644, 23.242], [1.953, 3.704, 18.44], [0.692, 4.223, 19.911], [10.1, 3.892, 23.611], [8.531, 7.499, 19.992], [10.098, 0.394, 23.61], [4.845, 3.893, 23.636], [5.587, 7.269, 19.974], [4.803, 2.147, 21.679], [6.054, 0.437, 19.889], [10.353, 1.512, 15.197], [4.829, 9.267, 19.622], [3.353, 9.027, 13.89], [2.085, 2.138, 21.864], [5.122, 5.209, 14.338], [0.969, 7.391, 22.14], [8.806, 9.144, 23.243], [4.58, 5.401, 19.556], [7.329, 5.645, 21.863], [5.82, 5.559, 17.984], [8.754, 0.089, 18.81], [7.66, 7.394, 23.677], [6.214, 3.896, 22.161], [10.055, 9.144, 21.655], [3.414, 3.741, 19.874], [9.216, 7.133, 14.888], [8.271, 5.169, 18.626], [4.155, 2.27, 16.179], [1.958, 0.327, 14.307], [3.36, 2.02, 18.079], [2.712, 3.705, 16.196], [0.512, 9.759, 17.618], [2.715, 0.276, 16.233], [7.124, 7.25, 16.429], [4.075, 1.551, 14.223], [3.561, 0.398, 19.934], [3.88, 2.304, 12.223], [1.622, 7.776, 16.124], [10.052, 3.873, 15.809], [6.833, 6.09, 14.066], [1.786, 2.047, 12.985], [6.943, 0.207, 17.549], [8.192, 4.872, 15.888], [3.872, 8.831, 16.102], [5.559, 3.803, 15.746], [6.084, 0.516, 14.049], [9.778, 6.108, 12.348], [10.108, 8.445, 16.109]]}, "structure_after_r2SCAN": {"cell_angstrom": [10.5, 10.5, 29.0], "elements": "O Si Si Si O O O Si O O O O O O O Si O O Si Si O O Si O O Si O O Si O Si O Si O Si O O O Si O O O O O Si Si O O O Si O O O O Si O O Si O O O O O Si O Si O Si Si Si O O O O Hf O O O Hf Hf O Hf O Hf Hf O O Hf O O O O Hf O O O O Hf Hf O O O Hf O O Hf O O O O Hf O Hf Hf O O Hf Hf Hf O O O O O O O O O Hf O O Hf Hf Hf Hf O O O O Hf O O O O Zr Lu O O O O O O O Lu O Lu O O Lu O Lu O Lu O Zr", "tags": "000101011001010100111011011100010111100000010000100101010111101011000101121212111112222212121112122222221121222112121211212212111121221211222111111111111111111111111", "positions_angstrom": [[7.743, 0.365, 5.651], [9.655, 6.299, 8.27], [7.18, 1.645, 6.526], [8.721, 6.887, 11.295], [1.966, 5.513, 5.853], [8.986, 8.404, 11.756], [10.245, 7.582, 7.485], [2.057, 9.692, 10.402], [2.528, 0.807, 10.626], [6.762, 8.245, 5.457], [7.498, 1.3, 8.104], [0.25, 2.374, 10.804], [8.402, 5.485, 7.619], [5.321, 0.706, 11.72], [0.429, 5.288, 8.191], [9.129, 1.448, 13.795], [3.124, 0.401, 6.877], [3.268, 7.054, 7.615], [10.034, 9.49, 12.287], [0.654, 5.7, 12.966], [7.093, 6.611, 11.232], [9.973, 4.476, 5.9], [5.536, 7.085, 11.033], [4.507, 6.934, 12.353], [5.882, 6.712, 7.444], [7.737, 6.119, 15.028], [5.479, 8.634, 10.589], [7.314, 10.272, 10.205], [1.796, 0.036, 7.747], [5.55, 1.588, 6.327], [4.544, 6.226, 8.202], [0.564, 9.683, 11.01], [3.195, 3.532, 8.294], [9.263, 6.684, 9.77], [0.546, 2.933, 12.308], [6.696, 9.355, 12.781], [7.626, 1.638, 14.23], [1.057, 1.199, 8.642], [6.973, 10.341, 8.653], [4.412, 6.795, 5.317], [4.245, 4.676, 7.82], [9.366, 8.758, 5.465], [4.045, 2.17, 8.403], [4.409, 4.026, 12.713], [7.913, 9.271, 6.046], [8.308, 4.665, 6.222], [7.144, 5.593, 5.418], [2.264, 9.379, 8.793], [2.479, 3.334, 9.791], [2.872, 6.86, 6.038], [5.365, 10.351, 8.295], [4.805, 6.291, 9.795], [7.734, 9.245, 7.694], [2.921, 8.667, 11.247], [6.051, 6.814, 5.832], [1.161, 4.4, 12.13], [7.751, 3.126, 6.196], [6.21, 9.877, 11.355], [9.331, 0.437, 12.548], [0.3, 9.201, 13.688], [0.674, 5.179, 14.522], [1.903, 3.441, 7.282], [3.767, 6.318, 15.218], [0.908, 4.65, 6.759], [1.806, 6.832, 12.751], [3.1, 7.805, 12.621], [0.64, 10.018, 6.776], [0.274, 8.526, 6.285], [4.538, 0.976, 7.445], [1.535, 1.98, 9.942], [1.712, 7.989, 5.647], [3.156, 8.748, 18.005], [5.699, 1.974, 17.529], [1.891, 5.307, 21.634], [9.601, 0.711, 17.16], [9.864, 1.812, 21.428], [8.542, 9.867, 15.995], [1.892, 8.808, 21.637], [4.597, 1.829, 19.413], [7.062, 6.812, 18.194], [5.79, 3.538, 19.752], [9.831, 5.532, 19.26], [0.543, 7.088, 19.71], [3.357, 8.806, 23.034], [6.022, 0.063, 21.933], [7.137, 1.815, 21.635], [4.609, 5.313, 21.45], [6.022, 7.061, 21.933], [5.898, 8.568, 17.86], [4.652, 0.06, 23.407], [2.861, 5.38, 18.019], [7.467, 3.563, 23.451], [9.791, 8.722, 19.286], [0.722, 1.787, 17.668], [9.708, 2.934, 13.24], [7.134, 8.813, 21.638], [5.279, 10.297, 15.844], [3.357, 1.806, 23.035], [8.614, 1.812, 23.015], [9.906, 7.062, 23.382], [7.466, 0.064, 23.45], [9.862, 5.311, 21.428], [3.356, 5.307, 23.032], [4.609, 8.812, 21.451], [8.474, 2.39, 16.996], [2.002, 0.013, 18.231], [2.209, 7.056, 23.451], [9.247, 7.417, 17.545], [2.209, 3.557, 23.45], [4.652, 7.058, 23.408], [0.777, 0.057, 21.916], [0.396, 4.788, 17.262], [2.05, 5.719, 16.152], [0.777, 3.556, 21.913], [0.692, -0.276, 19.756], [2.209, 0.056, 23.456], [6.898, 3.696, 17.17], [8.614, 5.31, 23.015], [1.803, 3.462, 18.271], [0.501, 3.892, 19.715], [9.907, 3.558, 23.383], [8.346, 7.184, 19.751], [9.904, 0.061, 23.383], [4.652, 3.56, 23.409], [5.438, 6.979, 19.753], [4.61, 1.813, 21.452], [5.864, 0.094, 19.613], [10.24, 1.302, 15.031], [4.595, 8.948, 19.398], [3.234, 8.896, 13.814], [1.892, 1.805, 21.637], [5.0, 5.058, 14.208], [0.776, 7.058, 21.913], [8.613, 8.811, 23.015], [4.443, 5.108, 19.36], [7.136, 5.312, 21.636], [5.664, 5.252, 17.781], [8.572, -0.208, 18.629], [7.467, 7.061, 23.45], [6.022, 3.562, 21.934], [9.862, 8.811, 21.428], [3.255, 3.46, 19.692], [9.054, 6.956, 14.665], [8.113, 4.924, 18.336], [4.004, 2.054, 16.043], [1.832, 0.187, 14.202], [3.184, 1.782, 17.907], [2.558, 3.501, 16.039], [0.336, 9.545, 17.375], [2.612, 0.095, 16.085], [6.898, 6.885, 16.155], [3.963, 1.375, 14.071], [3.381, 0.11, 19.724], [3.804, 2.176, 12.133], [1.436, 7.57, 15.957], [9.986, 3.622, 15.707], [6.749, 5.781, 13.792], [1.689, 1.963, 12.911], [6.74, -0.07, 17.463], [8.124, 4.613, 15.63], [3.821, 8.623, 15.982], [5.426, 3.584, 15.531], [5.993, 0.382, 13.967], [9.7, 5.998, 12.256], [9.946, 8.275, 15.872]]}, "run_times": ["melt and quench of 2 cells with the learned potential PET-MAD, 64 runs (165 atoms): 2,137 to 4,841 s each on 4 vCPUs (AMD EPYC, Intel Xeon).", "r²SCAN relaxation, 127 runs (165 atoms): 140 to 736 s each on 16 vCPUs (AMD EPYC, Intel Xeon).", "HSE06 single point, 4 runs (165 atoms): 404 to 910 s each on 16 vCPUs (AMD EPYC, Intel Xeon)."]}